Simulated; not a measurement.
{"formula": "C5H7N9", "space_group": "Pc", "property": "Bader charges", "method": {"name": "r²SCAN+rVV10, with Bader's analysis of the density", "program": "our DFT code", "known_error": "In our tests on over 100 crystals, our DFT code's and VASP's mean charges of an element differed by 0.01 e in the median, and by about 0.3 e at most, in perchlorates, where our DFT code's match a calculation with all the electrons."}, "notes": ["Sites are numbered by element in the order of the structure's list, and are given only where an element's atoms differ by 0.05 e or more.", "A Bader charge is not an oxidation state: in a salt it's usually smaller, and in an alloy it also counts how the atoms share the space.", "Our own script averages the atoms' charges, and gives any maximum of the density on a bond between two like atoms of a non-metal or metalloid to those atoms.", "The remaining notes are on the crystal's structure and ground state.", "In a crystal of molecules, the gap in r²SCAN+rVV10 was typically 35 to 45% narrower than by G₀W₀ in our tests."], "structure": {"cell": {"a": 8.734, "b": 7.221, "c": 6.778, "beta": 103.26}, "sites": [["C", "2a", 0, 0.0163, 0], ["C", "2a", 0.0343, 0.3989, 0.6049], ["C", "2a", 0.4715, 0.3255, 0.5479], ["C", "2a", 0.8915, 0.1245, 0.4242], ["C", "2a", 0.9096, 0.3137, 0.4676], ["H", "2a", 0.2868, 0.2494, 0.318], ["H", "2a", 0.309, 0.0571, 0.9597], ["H", "2a", 0.3395, 0.4577, 0.9232], ["H", "2a", 0.4475, 0.0245, 0.8318], ["H", "2a", 0.5208, 0.3983, 0.0907], ["H", "2a", 0.6304, 0.1305, 0.6848], ["H", "2a", 0.672, 0.3615, 0.7626], ["N", "2a", 0.0977, 0.1222, 0.067], ["N", "2a", 0.1403, 0.4588, 0.7215], ["N", "2a", 0.3693, 0.2035, 0.4393], ["N", "2a", 0.4082, 0.015, 0.4557], ["N", "2a", 0.4409, 0.4952, 0.0209], ["N", "2a", 0.5966, 0.2657, 0.6829], ["N", "2a", 0.6946, 0.2705, 0.2459], ["N", "2a", 0.7551, 0.1028, 0.2848], ["N", "2a", 0.7842, 0.4006, 0.3527]], "relaxed_in": "r²SCAN+rVV10", "starting_structure": "a measured one from the Crystallography Open Database"}, "values": {"mean_charges_e": {"C": 1.0, "H": 0.48, "N": -0.93}, "charges_of_unlike_sites_e": {"C1": 0.94, "C2": 0.97, "C3": 1.82, "C4": 0.63, "C5": 0.64, "H1": 0.48, "H2": 0.42, "H3": 0.5, "H4": 0.41, "H5": 0.52, "H6": 0.51, "H7": 0.5, "N1": -1.28, "N2": -1.28, "N3": -0.92, "N4": -0.72, "N5": -1.35, "N6": -1.34, "N7": -0.14, "N8": -0.65, "N9": -0.67}, "mean_basin_volumes_Å3": {"C": 8.2, "H": 3.0, "N": 16.0}}, "ground_state": {"method": "r²SCAN+rVV10", "program": "our DFT code", "energy_above_hull_meV_per_atom": 252, "magnetic_order": "none"}, "notes_on_the_results": {"notes": ["The remaining notes are on the crystal's structure and ground state.", "Its volume ends 6% smaller than in the measured structure from which it began. The calculation leaves out thermal and zero-point expansion."]}, "run_times": {"this_property": ["Our DFT code, r²SCAN+rVV10 single point with Bader charges (42 atoms, 90 k-points): 28 s on 16 vCPUs (AMD EPYC)."]}}